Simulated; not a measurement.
{"formula": "RbCu2VS4", "space_group": "Ama2", "property": "the gap's shift by zero-point motion and by warming, and its slope", "method": {"name": "the gap with temperature, starting from the crystal as relaxed in r²SCAN", "program": "VASP 6.6.1; our DFT code; the learned potential PET-OMAD", "settings": {"functional": "r2SCAN"}, "run_in": "r²SCAN", "in_general": "Second-order perturbation theory (Allen, Heine and Cardona, non-adiabatic) shifts the ground state's band edges by PBEsol's or r²SCAN's harmonic phonons, corrected for long polar waves. Thermal expansion comes from a learned potential, which relaxes the crystal itself, and its effect from the ground state's method. Anharmonicity, spin–orbit coupling and excitons are omitted. PBE's zero-point shifts mostly lie within 25% of measured ones (Miglio and others, 2020), and slopes are usually too gentle. A run that names no functional takes r²SCAN where the tool allows that for the crystal, and otherwise PBEsol. In our tests on 15 crystals, r²SCAN's zero-point shifts were 40% over measured ones at the median. PBEsol's shifts are ABINIT's or Quantum ESPRESSO 7.5's, with our own pseudopotentials. r²SCAN's are VASP's, from displaced supercells. Our scripts join the sums and work out α, the expansion, supercells' force constants and, outside ABINIT, the longest waves."}, "values": {"zero-point_shift_of_the_gap_with_r²SCAN's_phonons_in_meV": null, "shift_of_the_gap_at_300_K_from_the_static_crystal's_with_r²SCAN's_phonons_in_meV": null, "change_of_the_gap_with_temperature_near_300_K_with_r²SCAN's_phonons_in_meV/K": null, "change_of_the_gap_with_temperature_near_300_K_at_a_fixed_lattice_with_r²SCAN's_phonons_in_meV/K": -0.617, "zero-point_shift_of_the_gap_at_a_fixed_lattice_with_r²SCAN's_phonons_in_meV": -125, "shift_of_the_gap_at_300_K_at_a_fixed_lattice_with_r²SCAN's_phonons_in_meV": -268, "band_gap_at_300_K_with_r²SCAN's_phonons_in_eV": null, "Fröhlich_coupling_α_of_the_more_strongly_coupled_carrier_with_r²SCAN's_phonons": 5.7}, "structure": {"cell": {"a": 7.404, "b": 18.397, "c": 5.391}, "sites": [["Rb", "4b", 0.25, 0.1826, 0], ["Cu", "4a", 0, 0, 0.2629], ["Cu", "4b", 0.25, 0.396, 0.2464], ["V", "4b", 0.25, 0.3934, 0.7468], ["S", "4b", 0.25, 0.2991, 0.5096], ["S", "4b", 0.25, 0.4927, 0.5137], ["S", "8c", 0.0095, 0.3942, 0.9814]], "relaxed_in": "r²SCAN", "starting_structure": "a measured one from the Crystallography Open Database"}, "notes_on_the_results": {"notes": ["The gap with temperature, by the non-adiabatic theory of Allen, Heine and Cardona in VASP, with r²SCAN's electrons and harmonic phonons in the ground state's own cell. Between the ground state's band edges this calculation has a gap of 1.29 eV.", "At a fixed lattice, zero-point motion moves the valence edge (at the zone-boundary point k = (0, 0.5, 0.5)) by +45 meV and the conduction edge (at Γ) by −80, and so the gap by −125. At 300 K these are +93, −175 and −268 meV.", "For comparison, the long-range field of polar phonons alone would bind a hole by 34 meV (α = 2.6, with ⟨√m⟩² = 1.3 electron masses), and an electron by 73 meV (α = 5.7, with ⟨√m⟩² = 5.8 electron masses). That is Fröhlich's αħω, with ε∞ = 5.4, ε₀ = 8.2 and a mean polar phonon of 13 meV. The Born charges and ε∞ are by perturbation theory in our DFT code, with r²SCAN.", "The phonons' mean energy is 26 meV. The atoms' root mean square displacements along one axis at 0 and 300 K are, in pm: S 5.6 and 12.8; V 4.2 and 10.3; Cu 5.1 and 12.9; Rb 6.0 and 17.6.", "The thermal expansion is left out, since in the learned potential PET-OMAD, which relaxes the structure in place of DFT, some modes change so steeply with strain that the approximation fails by 300 K, as it does near a soft mode or in a very anharmonic crystal. Taken at face value it gives a mean linear coefficient of 47.9 × 10⁻⁶/K.", "Without the expansion there are no totals. At a fixed lattice, the gap changes by −0.617 meV/K near 300 K.", "The phonons were calculated in one supercell, of 128 atoms and with one wave vector for its electrons, and interpolated to a mesh of 10×16×16, with a correction for longer polar waves. Halving that mesh moves the shifts at 0 and 300 K by 12 and 0 meV, and the slope by 0.04 meV/K. An electron couples so strongly that it may well trap itself, which this theory leaves out. The sum's broadening, of 20 meV, makes the polar phonons' part of the slope a tenth or two too steep. The interpolation has the atoms' dipoles but not their quadrupoles, which overstates the piezoelectric coupling to sound, and can steepen the gap's fall by a few hundredths of a meV/K."]}, "run_times": {"this_calculation": ["Our DFT code, r²SCAN single point (16 atoms, 72 k-points): 29 s on 4 vCPUs (Intel Xeon).", "Our DFT code, r²SCAN DFPT permittivity and Born charges with their ground state (16 atoms, 72 k-points, further k-points of its own for the field's response): 27 s on 16 vCPUs (AMD EPYC).", "The learned potential PET-OMAD, relaxation, and quasi-harmonic phonons in supercells (16-atom unit cell): 2.2 min on 4 vCPUs (AMD EPYC).", "Our DFT code, r²SCAN single point with band energies, 3 runs (16 atoms, 36 k-points, bands at 4 k-points): 16 to 17 s each on 4 vCPUs (AMD EPYC), summing to 49 s."]}}